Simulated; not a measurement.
{"step": "CH3CH2CH2C* → CH3CH2CHC* + H*", "face": "NbSi₂(10-12)", "about": "Part of a network of reactions for the thermal atomic layer deposition of NbSi2 on itself. The slab was cut from the crystal at rev-vdW-DF2's lattice (a = 4.810, c = 6.607 Å), and is 7.6 Å thick, with its lowest 52% of atoms held and Si outermost. In rev-vdW-DF2 it had the lowest surface energy, by only 1 to 3%, of 24 endings of 6 low-index faces that aren't polar, each in its smallest cell, at chemical potentials midway between those of the film's equilibria with its two neighbouring solids. In rev-vdW-DF2's tests of this slab with Cl, CO and an adatom, a finer k-mesh than the energies' moved an energy of adsorption by up to 0.006 eV (0.5%), a wider cell (where the site was the same) by 0.01 eV (1.0%), and more held layers by 0.03 eV (2.5%), where the percentages are of those energies' mean size.", "method": "Plane-wave PAW DFT in our DFT code. rev-vdW-DF2 made the structures and vibrations, from starts that learned potentials proposed, and r²SCAN+rVV10, optB88-vdW and RPBE are single points on those structures. optB88-vdW is close kin to rev-vdW-DF2, so their agreement shows little, and RPBE has no dispersion, so it binds large fragments too weakly. A star marks what is adsorbed. Each fragment is alone in its cell on a clean face, where a film that grows is crowded and rough. Energies are electronic, with no zero-point energy unless they say so. The slab is Nb27Si60, with its lowest 45 atoms held, in a cell of 1.53 nm² by 25 Å, with a dipole correction. Its k-mesh is 2×2 shifted for structures and 3×3 shifted for energies, which are extrapolated from a Gaussian smearing of 0.2 eV. Each energy had a search for lower electronic states. rev-vdW-DF2's also tested for a magnet, and the other methods have spin only where it found one. Wavenumbers are with the slab held still, so by the reduced mass the stretch of a bond to one of its atoms is too low, by up to about half where that atom is much the lighter. Reactants and products are each at their lowest found, and apart, from runs that aren't among those timed here. Atoms count as bonded within 1.22 times the sum of their covalent radii plus 0.1 Å, and hollows of different stacking aren't told apart.", "search": "The learned potential PET-MAD began 18 scans and 40 guesses with the bonds half made, and refined the lowest, which it also tried at 24 other places. Another learned potential climbed from 32 copies of the lowest tops. DFT tried 3 of the lowest paths, and a lower one may exist. Moves between sites and conformers are taken to be faster than the step. One calculator jumped between all these structures, which is the likely cause of any warning on its trajectory's energy.", "known_errors": ["Against 15 barriers of small molecules on Ru, Rh, Ir and NiAl, derived from measurements (three are those of functionals that match molecular beams, one of them RPBE), the mean absolute error was 0.41 eV (46% of the mean size) in rev-vdW-DF2, 0.50 (55%) in r²SCAN+rVV10, 0.35 (39%) in optB88-vdW and 0.16 (18%) in RPBE. On average rev-vdW-DF2 put the 7 from the gas 0.56 eV (77%) too low, the 5 splittings on the surface 0.29 eV (31%) too low and the 3 recombinations 0.28 eV (22%) too high. In rev-vdW-DF2, 29 differences between them of over 0.2 eV (0.87 on average) were 58% off, and 86% had the right sign. So rev-vdW-DF2 missed our pass mark (0.2 eV and 25%, with differences under 50% off and 85% right in sign). RPBE met it. Trends between faces are barely tested. No measured case had a halogen, a precursor or a large ligand, or was on Mo or a silicide.", "A random 162 steps were searched again on PET-MAD alone, about three times as hard and from another seed. In rev-vdW-DF2 its top was over 0.1 eV lower (about 14% of a typical barrier) in 24, and that much higher in 11. Only 10 of the lower ones were converged saddles that lead to the products, and those were at most 0.5 eV lower.", "As a test of the program alone, VASP made r²SCAN+rVV10 single points on the same structures for 1099 steps of smaller fragments without spin. Its barriers differed from our DFT code's by a mean 0.004 eV (0.6% of their mean size), and by at most 0.03."], "outcome": "The top is a saddle that was converged on DFT's forces, with a negative curvature along its mode. DFT relaxations from its two sides gave the structures before and after it. Those could stop at 0.05 eV/Å, so either may be a shelf and no true minimum.", "top_above_the_reactants_eV": {"rev-vdW-DF2": 0.79, "r²SCAN+rVV10": 0.87, "optB88-vdW": 0.86, "RPBE": 1.1, "range": "0.31 eV, 34% of their mean size (0.08 eV without RPBE)"}, "reaction_energy_eV": {"rev-vdW-DF2": -0.07, "r²SCAN+rVV10": -0.06, "optB88-vdW": -0.01, "RPBE": 0.23, "range": "0.30 eV, of values near zero (0.06 eV without RPBE)", "signs": "differ, but only by RPBE's"}, "rates": {"about": "By transition-state theory, at kT/h over the highest in free energy of the top and the two sides, with no tunnelling, diffusion or count of equivalent paths. Where two fragments meet, a constant is per site, and is to be multiplied by both coverages. The adsorbate's atoms vibrate harmonically on a rigid slab, with imaginary modes and those under 50 cm⁻¹ raised to that, which understates the entropy of what is loosely bound.", "°C": [200, 300, 400], "forward": {"rev-vdW-DF2_zero_point_change_to_the_top_eV": -0.17, "rev-vdW-DF2_prefactor_over_the_top_at_300_°C_per_s": "2.1e+12", "log10_rate_constant_per_s": {"rev-vdW-DF2": [5.7, 6.9, 7.8], "r²SCAN+rVV10": [4.9, 6.2, 7.2], "optB88-vdW": [5.0, 6.3, 7.3], "RPBE": [2.4, 4.2, 5.4], "range": [3.3, 2.7, 2.4], "range_without_RPBE": [0.8, 0.7, 0.6]}}, "backward": {"rev-vdW-DF2_zero_point_change_to_the_top_eV": -0.04, "rev-vdW-DF2_prefactor_over_the_top_at_300_°C_per_s": "6.6e+12", "log10_rate_constant_per_s": {"rev-vdW-DF2": [4.0, 5.6, 6.7], "r²SCAN+rVV10": [3.2, 5.0, 6.2], "optB88-vdW": [4.0, 5.6, 6.7], "RPBE": [3.8, 5.4, 6.6], "range": [0.8, 0.6, 0.5], "range_without_RPBE": [0.8, 0.6, 0.5]}}}, "in_rev-vdW-DF2": {"apart": {"CH3CH2CH2C*": "C to 1 Nb and 2 Si", "CH3CH2CHC*": "C to 2 Nb and 1 Si; C to 1 Nb", "H*": "H to 1 Nb and 1 Si"}, "along_the_path": {"before": {"eV_against_the_top_on_the_structures_mesh": -0.41, "parting_C2–H4_Å": 1.17, "bonded": "C to 2 Nb and 1 Si; C to 1 Nb; H to 1 Nb"}, "top": {"eV_against_the_top_on_the_structures_mesh": 0.0, "parting_C2–H4_Å": 1.63, "bonded": "C to 2 Nb and 1 Si; C to 1 Nb; H to 1 Nb and 1 Si"}, "after": {"eV_against_the_top_on_the_structures_mesh": -0.14, "parting_C2–H4_Å": 2.28, "bonded": "C to 2 Nb and 1 Si; C to 1 Nb; H to 1 Nb and 1 Si"}}, "at_the_top": {"bonds_to_the_slab_Å": {"C1–Si(s)": [1.81], "C1–Nb(s)": [2.24, 2.28], "C2–Nb(s)": [2.58], "H4–Si(s)": [1.88], "H4–Nb(s)": [1.94]}, "own_bonds_Å": {"C1–C2": 1.42, "C2–C5": 1.52, "C5–C8": 1.53}, "bader_charge_e": -1.56, "bader_charges_e": {"C1": -1.33, "C2": -0.08, "C5": 0.06, "C8": 0.03}, "work_function_eV": {"clean": 4.98, "with_it": 4.58}, "d_band_centre_of_the_bonded_atoms_when_clean_eV": 0.6, "largest_move_of_a_slab_atom_Å": 0.53, "wavenumbers_cm-1": "820i 71 89 141 193 229 316 323 428 486 589 700 786 872 928 998 1047 1078 1232 1241 1290 1347 1360 1408 1417 1436 1445 2908 2935 2950 2963 3001 3012", "structure_Å": "C1 0.00 0.00 0.18; C2 0.89 0.29 1.24; H3 1.27 -0.56 1.83; H4 2.22 0.91 0.51; C5 0.79 1.55 2.08; H6 1.72 1.71 2.64; H7 0.65 2.43 1.42; C8 -0.40 1.44 3.04; H9 -0.29 0.56 3.70; H10 -1.34 1.32 2.47; H11 -0.48 2.34 3.66; Nb(s) -1.12 0.98 -1.50; Nb(s) 1.89 -0.13 -1.10; Si(s) -0.93 -1.51 -0.20; Si(s) 2.85 2.36 -0.50"}}, "run_times": ["a search for a fragment's poses with the learned potential PET-MAD (98 atoms): 586 s on 16 vCPUs (Intel Xeon).", "a search for a step's saddles with the learned potential PET-MAD (98 atoms): 818 s on 16 vCPUs (Intel Xeon).", "rev-vdW-DF2 search for a saddle and its ends in our DFT code, with the learned potential PET-MAD choosing the steps, 2 runs (98 atoms): 833 to 932 s each on 16 vCPUs (Intel Xeon).", "rev-vdW-DF2 relaxation of a slab in our DFT code (87 atoms): 33 s on 16 vCPUs (AMD EPYC).", "rev-vdW-DF2 single point on a slab in our DFT code, with a search for lower electronic states, 3 runs (87 to 98 atoms): 16 to 442 s each on 16 vCPUs (AMD EPYC, Intel Xeon).", "r²SCAN+rVV10 single point on a slab in our DFT code, with a search for lower electronic states, 2 runs (87 to 98 atoms): 89 to 279 s each on 16 vCPUs (AMD EPYC, Intel Xeon).", "optB88-vdW single point on a slab in our DFT code, with a search for lower electronic states, 2 runs (87 to 98 atoms): 48 to 55 s each on 16 vCPUs (AMD EPYC).", "RPBE single point on a slab in our DFT code, with a search for lower electronic states, 2 runs (87 to 98 atoms): 24 to 88 s each on 16 vCPUs (AMD EPYC, Intel Xeon).", "searches for saddles and their ends with a learned potential, and not DFT (98 atoms): 27 s on one shared H100.", "rev-vdW-DF2 force constants of an adsorbate by finite differences in our DFT code, 2 runs (98 atoms): 1,088 to 1,691 s each on 16 vCPUs (Intel Xeon)."]}